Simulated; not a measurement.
{"formula": "LiAl2PN4", "space_group": "I-42m", "property": "spin–orbit splittings at the band edges", "method": {"name": "r²SCAN with spin–orbit coupling", "program": "dft", "known_error": "In our tests on 11 semiconductors with no atom heavier than tellurium, r²SCAN's split-off energies were typically 5% under the measured ones (in Carrier and Wei, arXiv:cond-mat/0403409), while its gaps are usually too narrow, and its spin splittings have had only one test against measurement (Sakano et al., arXiv:1205.3005)."}, "notes": ["The bands, and so the gap, were made self-consistent with spin–orbit coupling, with no atom moved.", "Coordinates of k are in the reciprocal axes of the conventional cell.", "The remaining notes are on the crystal's structure and ground state.", "The gap in r²SCAN is typically 20 to 30% too narrow, by our tests."], "structure": {"cell": {"a": 4.465, "c": 7.878}, "sites": [["Li", "2a", 0, 0, 0], ["Al", "4d", 0, 0.5, 0.25], ["P", "2b", 0, 0, 0.5], ["N", "8i", 0.2121, 0.2121, 0.3778]], "relaxed_in": "r²SCAN", "starting_structure": "a calculated one from the Alexandria database"}, "values": {"r²SCAN_gap_without_the_coupling_eV": 3.67, "r²SCAN_gap_with_the_coupling_eV": 3.67, "valence_top_at": "near k = (0.6, 0, 0.02)", "conduction_bottom_at": "Γ", "valence_spin_splitting_meV": 0, "conduction_spin_splitting_meV": 0, "conduction_spin_splitting_coefficient_α_eV_Å": "under 0.05"}, "ground_state": {"method": "r²SCAN", "program": "dft", "energy_above_hull_meV_per_atom": 3, "magnetic_order": "none"}, "notes_on_the_results": {"notes": ["Without the coupling, neither edge is a threefold level that lies clear of the other bands, so no split-off energy is given.", "Spins at the valence edge: the band's two branches lie within 1 meV of each other. The edge is a valley away from the k-points at which time reversal makes them meet, so it has no linear coefficient.", "Spins at the conduction edge: the band's two branches lie within 1 meV of each other. Near Γ they have no splitting that is linear in k, or one with a coefficient under 0.05 eV Å."]}, "run_times": {"this_property": ["r²SCAN+SOC single point with band energies (8 atoms, 5×5×5 k-mesh, with a search for the band edges over many further k-points): 8 s on 16 vCPUs (Intel Xeon)."]}}